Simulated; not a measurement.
{"formula": "MoCrRh4", "space_group": "Amm2", "property": "electric field gradients and quadrupole couplings", "method": {"name": "r²SCAN", "program": "dft", "known_error": "In our tests on 74 crystals, none a known magnet or with a U, 83 quadrupole couplings lay typically 10% from the measured ones, but small ones can be far off, and in four salts with nearly degenerate d orbitals Fe's Mössbauer splittings were mostly 1.6 to 3 times too large."}, "notes": ["The gradients are for atoms at rest. Vzz is the tensor's principal value of largest size. A coupling is the size of eQVzz/h, for the isotope's tabulated quadrupole moment Q (Stone, IAEA, INDC(NDS)-0833, 2021). A site's number counts its element's sites in the structure's order.", "The gradients are those of the magnetic state, whose order, uneven filling of the orbitals or slight distortion can give a site a gradient or an asymmetry that the structure's symmetry forbids. Where it makes a site's atoms differ, the largest is given. An NQR line leaves out the hyperfine field of that order, which would split it.", "The remaining notes are on the crystal's structure and ground state.", "r²SCAN puts the magnetic metals Cr, Fe and Co too low in energy beside many of their compounds, so one that has been made can seem unstable, most of all where that element is among its competing phases.", "r²SCAN can give a metal moments that are too large, or that the real one lacks, and can choose the wrong order."], "caution": "Some of these results are doubtful; see the notes after them.", "structure": {"cell": {"a": 4.333, "b": 2.731, "c": 14.056}, "sites": [["Mo", "2a", 0, 0, 0], ["Cr", "2b", 0.5, 0, 0.2223], ["Rh", "2a", 0, 0, 0.3352], ["Rh", "2a", 0, 0, 0.6697], ["Rh", "2b", 0.5, 0, 0.5569], ["Rh", "2b", 0.5, 0, 0.8858]], "relaxed_in": "r²SCAN", "starting_structure": "a calculated one from the Alexandria database"}, "values": {"sites": {"Mo": {"Vzz_1e21_V_per_m2": -0.58, "asymmetry": 0.57, "isotope": "95Mo", "quadrupole_coupling_size_MHz": 0.31, "highest_NQR_line_MHz": 0.088}, "Cr": {"Vzz_1e21_V_per_m2": -0.42, "asymmetry": 0.92, "Vzz_axis": "along a", "isotope": "53Cr", "quadrupole_coupling_size_MHz": 1.52, "highest_NQR_line_MHz": 0.863}, "Rh1": {"Vzz_1e21_V_per_m2": -0.49, "asymmetry": 0.26}, "Rh2": {"Vzz_1e21_V_per_m2": -0.66, "asymmetry": 0.01}, "Rh3": {"Vzz_1e21_V_per_m2": 1.58, "asymmetry": 0.3}, "Rh4": {"Vzz_1e21_V_per_m2": -0.67, "asymmetry": 0.13}}}, "ground_state": {"method": "r²SCAN", "program": "dft", "energy_above_hull_meV_per_atom": 57, "magnetic_order": "antiferromagnetic"}, "notes_on_the_results": {"notes": ["At Cr, a coarser mesh of k-points changes the gradient by 11%.", "By Löwdin's projections, Cr's d orbitals hold 4.94 electrons, and dxy + dx²−y² − (dxz + dyz)/2 − dz² is +0.02, with z along the axis of Vzz. These counts move charge from anions to cations, so they compare only between sites with like neighbours, and to about 0.03 electron. A positive imbalance makes Vzz more positive, but uneven p orbitals, which aren't counted, often outweigh it.", "At Mo, Rh1, Rh2, Rh3 and Rh4, a coarser mesh of k-points may change the gradient by up to a quarter, or by 0.04 × 10²¹ V/m² where it is small.", "Where the asymmetry is near 1, Vzz's sign and axis say little."]}, "run_times": {"this_property": ["r²SCAN single point with electric field gradients, 2 runs (12 atoms, spin-polarised): 35 s (540 k-points) and 2.2 min (1,296 k-points) on 16 vCPUs (AMD EPYC).", "r²SCAN single point (12 atoms, 648 k-points, spin-polarised): 87 s on 16 vCPUs (AMD EPYC).", "Together these used 68 vCPU-minutes."]}}